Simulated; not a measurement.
{"formula": "Na2SrIrO4", "space_group": "I-4m2", "property": "band gap", "method": {"name": "HSE06, without phonons or spin–orbit coupling", "program": "dft", "known_error": "In our one test on a magnet of a 4d or 5d metal HSE06's gap was about 2 eV wider than the measured one, and in 44 magnetic insulators of 3d metals it missed by 0.7 eV on average."}, "notes": ["Whether the gap is direct is judged in the zone of the magnetic cell, which is twice as large as the crystal's primitive cell and folds its bands.", "Spin–orbit coupling, which is left out, may change this gap.", "The remaining notes are on the crystal's structure and ground state.", "The magnetic orders were compared without spin–orbit coupling, which is strong on Ir, and can change which is lowest.", "r²SCAN can choose the wrong magnetic order, or give one to a crystal that really has none."], "values": {"band_gap_eV": 2.42, "gap_type": "indirect", "least_direct_gap_eV": 2.45, "band_gap_with_spin_orbit_eV": null}, "structure": {"cell": {"a": 5.866, "c": 6.552}, "sites": [["Na", "2a", 0, 0, 0], ["Na", "2c", 0, 0.5, 0.25], ["Sr", "2b", 0, 0, 0.5], ["Ir", "2d", 0, 0.5, 0.75], ["O", "8h", 0.2711, 0.7711, 0.25]], "relaxed_in": "r²SCAN", "starting_structure": "a calculated one from the Alexandria database"}, "ground_state": {"method": "r²SCAN", "program": "dft", "energy_above_hull_meV_per_atom": 45, "band_gap_eV": 1.1, "band_gap_with_spin_orbit_eV": 0.95, "magnetic_order": "antiferromagnetic"}, "notes_on_the_results": {"notes": ["HSE06 with spin–orbit coupling isn't set up here for magnets. The change that the coupling makes in r²SCAN would leave a gap of 2.28 eV, but what it does to this partly filled shell there needn't hold in HSE06."]}, "run_times": {"this_property": ["HSE06 single point with band energies (16 atoms, 32 k-points, bands at 2 k-points, spin-polarised): 38 s on 16 vCPUs (Intel Xeon)."]}}